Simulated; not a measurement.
{"formula": "YV2Fe10", "space_group": "Immm", "property": "relaxed structure and formation energy", "method": {"name": "r²SCAN", "program": "dft", "known_error": "On magnetic metals in our tests, it missed measured formation enthalpies by 0.08 eV per atom and volumes by 2% on average. Its competing phases and elements may have used any of our builds. Put on one zero, their energies agreed within 0.13 meV per atom in nine of ten, but about one magnetic run in fifty ended in another state."}, "notes": ["A learned potential took the relaxation's first steps, and DFT finished it. No distortion of lower symmetry was looked for, except any that an order of spins or orbitals brings, so the crystal may be unstable against one.", "The hull is built from a list of measured and predicted phases of these elements, in the same method. Most of those were relaxed by a learned potential and then loosely by DFT, which in a few left the potential's cell as it was.", "In our tests the cohesive energies of 22 transition metals missed by 0.4 eV per atom on average, and a compound carries its elements' errors in proportion.", "The states at the Fermi level are averaged over about 0.1 eV.", "A label such as Fe1 counts that element's sites, in the structure's order.", "The formation energy is relative to hcp Y (ferromagnetic in r²SCAN, unlike the real metal; the moments lower that metal by about 40 meV per Y atom), bcc V and ferromagnetic bcc Fe.", "Our list of phases has no other structure of this formula, so none was compared.", "The relaxed crystal is itself among the listed phases, one from the Materials Project.", "r²SCAN puts the magnetic metals Cr, Fe and Co too low in energy beside many of their compounds, so one that has been made can seem unstable, most of all where that element is among its competing phases. In our tests, the formation energies of CoSb, Co₂P, Zr₂Co, HfCo₂, FeGe, FeSi and Cr₃Si lay about 0.1 to 0.2 eV per atom above measured ones, but those of Pt's alloys with Cr or Fe (CrPt₃, FePt, FePt₃ and Fe₃Pt) lay about as far below.", "r²SCAN can give a metal moments that are too large, or that the real one lacks, and can choose the wrong order."], "structure": {"cell": {"a": 4.798, "b": 8.362, "c": 8.707}, "sites": [["Y", "2a", 0, 0, 0], ["V", "4i", 0, 0, 0.3568], ["Fe", "4g", 0, 0.3578, 0], ["Fe", "4h", 0, 0.29, 0.5], ["Fe", "4j", 0.5, 0, 0.2291], ["Fe", "8k", 0.25, 0.25, 0.25]], "relaxed_in": "r²SCAN", "before_relaxation": {"source": "a calculated one from the Materials Project", "space_group": "Immm", "cell": {"a": 4.69, "b": 8.449, "c": 8.511}, "sites": [["Y", "2a", 0, 0, 0], ["V", "4i", 0, 0, 0.3591], ["Fe", "4g", 0, 0.3594, 0], ["Fe", "4h", 0, 0.2738, 0.5], ["Fe", "4j", 0.5, 0, 0.2291], ["Fe", "8k", 0.25, 0.25, 0.25]]}}, "values": {"formation_energy_eV_per_atom": -0.021, "energy_above_hull_meV_per_atom": 63, "cohesive_energy_eV_per_atom": 4.65, "band_gap_eV": 0.0, "states_at_fermi_level_per_eV_per_atom": 0.53, "unenhanced_sommerfeld_coefficient_mJ_per_K2_per_mol_of_atoms": 1.24, "density_g_per_cm3": 7.12, "volume_Å3_per_atom": 13.44, "magnetic_order": "ferrimagnetic", "kind_of_order_is_decided_in_this_method": true, "net_moment_μB_per_formula_unit": 19.81, "dimensions_of_bonding": 3, "is_polar": false, "nearest_neighbours_Å": {"Fe–Fe": 2.38, "V–V": 2.49, "Y–Fe": 2.97}, "neighbours": {"Y": "18 Fe at 2.97 to 3.25 Å and 2 V at 3.11 Å", "V": "1 V at 2.49 Å, 12 Fe at 2.58 to 2.95 Å and 1 Y at 3.11 Å", "Fe1": "9 Fe (1 at 2.38, 6 at 2.64 and 2 at 2.70 Å), 4 V at 2.95 Å and 1 Y at 2.99 Å", "Fe2": "8 Fe (4 at 2.51, 2 at 2.66 and 2 at 2.70 Å), 2 V at 2.73 Å and 2 Y at 2.97 Å [distorted icosahedron]", "Fe3": "8 Fe (4 at 2.42, 2 at 2.64 and 2 at 2.66 Å), 2 V at 2.64 Å and 2 Y at 3.12 Å [distorted icosahedron]", "Fe4": "8 Fe at 2.40 to 2.64 Å, 2 V at 2.58 Å and 2 Y at 3.25 Å [icosahedron]"}, "lowest_mixture_of_other_formulas": [{"formula": "VFe7", "space_group": "I4/mmm", "share_of_atoms": 0.615, "formation_energy_eV_per_atom": -0.08, "structure_is_from": "our own calculations"}, {"formula": "VFe3", "space_group": "Immm", "share_of_atoms": 0.308, "formation_energy_eV_per_atom": -0.115, "structure_is_from": "our own calculations"}, {"formula": "Y", "share_of_atoms": 0.077}], "energy_above_that_mixture_meV_per_atom": 63}, "measured": ["Measured on YFe10V2 (ThMn12 type, I4/mmm): saturation moment per atom 1.31 μB (4.2 K).", "Measured on YFe10V2 (ThMn12 type, I4/mmm): saturation moment per atom 1.242 μB (4.2 K).", "Measured on YFe10V2 (alloy, I4/mmm): saturation moment per atom 1.223 μB (4.2 K, high-field magnetisation extrapolated to zero field)."], "run_times": {"relaxation_and_ground_state": ["The learned potential PET-OMat, first guess at the structure, which DFT may not use (13 atoms): 8 s on 4 vCPUs (Intel Xeon).", "r²SCAN single point (13 atoms, 75 k-points, spin-polarised): 81 s on 4 vCPUs (AMD EPYC).", "r²SCAN single point (13 atoms, 256 k-points, spin-polarised, light settings): 40 s on 16 vCPUs (AMD EPYC).", "r²SCAN relaxation, 2 runs (spin-polarised): 31 s (13 atoms, 256 k-points, 7 steps) and 1.9 min (26 atoms, 108 k-points, 12 steps) on 16 vCPUs (AMD EPYC).", "r²SCAN single point (13 atoms, 256 k-points, light settings): 16 s on 4 vCPUs (AMD EPYC).", "r²SCAN single point, 69 runs (spin-polarised): from 11 s (13 atoms, 256 k-points, light settings) to 1.7 min (26 atoms, 128 k-points, light settings) on 16 vCPUs, summing to 35 min.", "r²SCAN single point with band energies (13 atoms, 540 k-points, bands at 228 k-points, spin-polarised): 47 s on 16 vCPUs (AMD EPYC).", "Together these used 11 vCPU-hours."]}}